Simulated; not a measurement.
{"formula": "K2Fe(SO4)2·6H2O", "space_group": "P2_1/c", "property": "effective masses", "method": {"name": "r²SCAN+U without spin–orbit coupling or phonons, as the bare bands' conductivity masses, averaged over each edge's carriers at 300 K", "program": "The DFT code and BoltzTraP2 26.3.1"}, "notes": ["A carrier's mass is the harmonic mean over directions.", "The distance to the next band is the least at one k-point, among the states within 0.1 eV of the edge.", "A density-of-states mass is that of one band with both spins which would hold as many carriers.", "The moments are held in their order, which a real crystal may have lost at 300 K. Another order, even of nearly the same energy, can halve or double a heavy mass.", "Values are capped at 50 mₑ. A heavier mass is only rough, and the interpolation's noise can make it far too light.", "These masses can depend strongly on the U, and with the same U two codes differed by a quarter in one of our tests. Real carriers in such a crystal may hop as small polarons, which are left out.", "Coordinates of k are in the reciprocal axes of the conventional cell.", "The remaining notes are on the crystal's structure and ground state.", "In our tests on oxides, the gap in r²SCAN with a U missed measured ones by 0.5 eV on average, and was about as often too wide as too narrow.", "r²SCAN+U can choose the wrong magnetic order, or give one to a crystal that really has none."], "caution": "Some of these results are doubtful; see the notes after them.", "structure": {"cell": {"a": 6.19, "b": 12.146, "c": 8.995, "beta": 103.9}, "sites": [["K", "4e", 0.3427, 0.1579, 0.634], ["Fe", "2a", 0, 0, 0], ["H", "4e", -0.0054, 0.194, 0.8528], ["H", "4e", 0.0779, 0.6035, 0.774], ["H", "4e", 0.099, 0.1245, 0.2579], ["H", "4e", 0.3263, 0.0894, 0.2234], ["H", "4e", 0.3325, 0.6472, 0.5267], ["H", "4e", 0.3375, 0.5629, 0.3939], ["S", "4e", 0.2767, 0.6331, 0.0868], ["O", "4e", 0.0283, 0.119, 0.8246], ["O", "4e", 0.0531, 0.6691, 0.1018], ["O", "4e", 0.1761, 0.1162, 0.1755], ["O", "4e", 0.2582, 0.5736, 0.9413], ["O", "4e", 0.2986, 0.5704, 0.4932], ["O", "4e", 0.38, 0.5587, 0.2157], ["O", "4e", 0.4238, 0.7306, 0.093]], "relaxed_in": "r²SCAN+U (U = 2.5 eV on Fe)", "starting_structure": "a measured one from the Crystallography Open Database"}, "values": {"electron_mass_mₑ": "over 50", "electron_masses_by_direction_mₑ": {"at 6° from [101]": "over 50", "along b": "over 50", "at 15° from [10−1]": "over 50"}, "electron_density_of_states_mass_mₑ": 11, "effective_density_of_conduction_states_at_300_K_per_cm3": 9.5e+20, "conduction_bottom_at": "Γ", "distance_to_the_next_conduction_band_of_its_spin_eV": 0.0, "distance_to_the_conduction_bottom_of_the_other_spin_eV": 0.01, "hole_mass_mₑ": "over 50", "hole_masses_by_direction_mₑ": {"at 2° from a": "over 50", "at 2° from the normal to the ab plane": "over 50", "along b": "over 50"}, "hole_density_of_states_mass_mₑ": 23, "effective_density_of_valence_states_at_300_K_per_cm3": 2.8e+21, "valence_top_at": "zone-boundary point k = (0, 0.5, 0.5)", "distance_to_the_next_valence_band_of_its_spin_eV": 0.0, "distance_to_the_valence_top_of_the_other_spin_eV": 1.35}, "ground_state": {"method": "r²SCAN+U", "program": "dft", "energy_above_hull_meV_per_atom": 0, "magnetic_order": "ferromagnetic", "kind_of_order_is_decided_in_this_method": false}, "notes_on_the_results": {"notes": ["Electrons, whose edge lies at Γ: 80 mₑ at 6° from [101], 87 along b and 96 at 15° from [10−1], with a harmonic mean of 87. Their density-of-states mass, that of one band with both spins which would hold as many carriers as all their valleys do, is 11.2 mₑ. At the edge's own wavevector, the next band of its spin lies 0.04 eV higher. Among the states within 0.1 eV of the edge, that vertical distance falls to zero. The other spin's edge lies about 0.01 eV higher.", "The valence band comes within 0.02 eV of its top at Γ too.", "Holes, whose edge lies at the zone-boundary point k = (0, 0.5, 0.5): 5000 mₑ at 2° from a, 14000 at 2° from the normal to the ab plane and 18000 along b, with a harmonic mean of 9100. Their band comes within 0.02 eV of that edge at Γ, where the gap counts as direct. Their density-of-states mass, that of one band with both spins which would hold as many carriers as all their valleys do, is 23.4 mₑ. Two bands of one spin meet at the edge. The other spin's edge lies about 1.35 eV lower.", "The remaining notes are on the crystal's structure and ground state.", "The magnetic order is undecided, since the lowest states are too close to rank with confidence."], "on_the_method": {"known_error": "We have no test on magnets or on bands as narrow as its electrons' and holes', whose masses depend strongly on the functional and the U, and whose real carriers often hop as small polarons."}}, "run_times": {"this_property": ["r²SCAN+U single point with band energies, 6 runs (62 atoms, 63 k-points, spin-polarised): from 70 s (bands at 42 k-points) to 3.6 min (bands at 320 k-points) on 16 vCPUs (AMD EPYC), summing to 14 min.", "BoltzTraP2, band interpolation and Boltzmann transport (62 atoms, 10 bands, 330 irreducible k-points): 11 s on 4 vCPUs (AMD EPYC).", "Together these used 3.8 vCPU-hours."]}}